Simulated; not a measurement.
{"property": "capture of carriers at a defect's level", "host": "wurtzite GaN", "formula": "GaN", "space_group": "P6_3mc", "defect": "Ca on a site of Ga next to a vacancy of Ga", "symbol": "Ca_Ga–v_Ga", "level": "(-1/-2)", "method": "Every value is calculated by DFT, and not measured, in our plane-wave PAW DFT code. Each is under its method's name: the screened hybrid HSE06; DD-r²SCAN, which is r²SCAN with a share of 1/ε∞ = 0.184 of unscreened exact exchange; the middle-range hybrid HISS; or plain r²SCAN, whose gap is too narrow. The cell has 156 sites, on r²SCAN's lattice, with one mean-value k-point and smooth cutoffs centred on 480 eV (HSE06 and HISS) and 510 eV (DD-r²SCAN and r²SCAN). Each charge's start came from a search of many sites, shapes and spins in r²SCAN and HSE06, on an earlier build. HSE06 relaxed those starts. To find two states that a downhill path joins, one charge's structure is then given the other charge and relaxed. Each method relaxed both states at those spins, and followed each along the line through the minima, with closed shells kept unpolarised. Lower electronic states were searched for at both minima's structures, and not at the other points. The points take a looser SCF tolerance than the default, which moved a test's energy by under 0.2 meV. Where the carrier leaves its orbital on the defect, the difference of the two curves is extended as a straight line. Levels have Kumagai and Oba's correction (Phys. Rev. B 89, 195205), and count from that method's own band edges. The ions beyond the cell are added, as a second vibration that a point charge displaces, to the relaxation energies, Huang–Rhys factors, light, barriers and cross-sections. Cross-sections follow Alkauskas, Yan and Van de Walle (Phys. Rev. B 90, 075202), on each method's anharmonic curves. All take HSE06's electron–phonon coupling with the bands within 26 meV of the edge, uncorrected for the cell's charge, and a point charge's Sommerfeld factor at HSE06's harmonic mean mass. That analysis is by our own code. There is no spin–orbit coupling, dispersion term, vibrational entropy or narrowing of the gap by vibrations.", "lab_check": {"result": "This kind missed most of the marks that were set before it was compared with measurements. Only its levels passed. The figures are HSE06's, mostly for Si, Ge and GaN, and no gate oxide or silicon nitride was checked.", "levels": "Passed in HSE06 and DD-r²SCAN, and missed in the other two. 55 of 57 were found, and missed by 0.13 eV on average (10% of the gap), and by up to 0.67. DD-r²SCAN's missed by 0.13, HISS's by 0.18 and r²SCAN's by 0.28. Differences within a host missed by 0.14 eV, which is 90% of their mean size, though those over 0.2 eV had the right sign in 93% of pairs. The only three in oxides (Ga₂O₃ and ZnO) were all about 0.4 eV too shallow (34 to 71% of their depth). HSE06's gaps of GaN and AlN are 8% too narrow, and the other hybrids' 5 to 16% too wide. Oxides' gaps may be further off.", "relaxation_energies": "Missed. 20 were too large by 0.17 eV on average (53% of the measured mean), as an offset and not a factor, and the other hybrids' were larger still. In GaN about 0.07 eV of that comes from how the measured ones are defined. Changes within a host were good to 28%, and those over 0.1 eV had the right sign in 96% of pairs. Ten phonon energies were 37% too low, largely as they leave out the ions beyond the cell.", "light": "Missed. All 16 energies were too low, by 0.45 eV on average (17%; DD-r²SCAN's missed by 12% and HISS's by 11%) and by up to 1.3 in ZnO, though changes over 0.2 eV within a host all had the right sign. Ten widths in GaN were within 11% on average, but their order was unreliable.", "cross_sections": "Missed badly. 30 of 44 got a value. The 16 that release under three times their relaxation energy were off by a median factor of 10, and by up to 10⁵. The other 14 were off by a median factor of about 6,000, and by up to 10¹⁰ or more, nearly all too low, as were all 7 at attractive centres.", "barriers": "Missed. The cross-sections' own had a value for only 11, which missed by 0.02 eV on average, or as much as their size. Of the 16 classical barriers on the curves, 8 were under 0.1 eV, and the rest were 0.12 to 2.3 eV. So a high barrier or a small cross-section here doesn't show that the real capture is slow."}, "known_error": "A random sample, of 69 levels of 25 defects, was repeated in HSE06 in a cell about twice as large, at one k-point. In gaps over 2 eV the levels moved by 0.3% of the gap on average, the relaxation energies by 1.5% of their mean and the barriers by 5% of theirs. In narrower gaps those were 1.3%, 7% and 27%, the last mostly in a few cases. Cross-sections typically moved under twofold, but at worst by over 10⁵ (in Ge). By the later, fuller set of those repeats, about one in nine distances between the minima, and one in seven Huang–Rhys factors, moved by 10% or more. Searching 26 crossings in all coordinates changed their barriers by about 20% of their mean, and lowered 5 by over 0.1 eV. In a small cell, VASP's HSE06 repeated 172 sums of the two relaxation energies to 0.3% of their mean in the wider gaps, and to 0.5% in the narrower. In one more it ended in another electronic state, and was 55% higher. A barrier that rests on an extended curve is rough. Searching 61 defects again, with three times the random moves, found a lower state at 7 of their 183 stable charges (4%).", "definitions": "Q is the mass-weighted distance along the straight line from the higher charge's minimum (x = 0) to the lower's (x = 1). A charge's relaxation energy is its energy at the other's structure above its own minimum. Its phonon energy is from the cell's curvature along Q about that minimum, and its Huang–Rhys factor counts the phonons in its relaxation. A barrier on the curves is the least classical energy at which the two states meet, with the carrier at its band's edge. Tunnelling or a crossing off the line can make a real activation energy far lower, and a repulsive centre's field adds to it. Marcus's is (released − λ)²/4λ, for the mean relaxation energy λ, where the two are within twofold. A capture is inverted if it releases more than the final charge's relaxation energy. Light's energies are vertical ones, between the level and that band's edge. They're given where they lie in the gap and both charges keep the carrier on the defect, and don't show that it glows. A width is at half height, for a Gaussian. It takes one vibration along the line for all those in the cell, and so is narrower than they would give wherever soft and stiff ones both take part. A cross-section is for direct capture by many phonons alone, into one final structure, and is the coefficient over √(3kT/m), with the density-of-states mass. It leaves out capture through excited or hydrogen-like states, other vibrations, Auger capture and light, so a real one can be far larger. The carrier is taken to be in its band, though many oxides trap holes by themselves. A host's atom between the sites, with an empty site beside it, has sometimes just swung aside by about 1 Å, with its bonds whole. A small v is a vacancy.", "notes_with_values_in_HSE06_unless_they_name_another_method": ["Some of these results are doubtful; see the notes after them."], "band_gap_eV": {"HSE06": 3.21, "DD-r²SCAN": 3.69, "HISS": 4.06, "r²SCAN": 2.36}, "level_above_valence_band_eV": {"HSE06": 3.09, "DD-r²SCAN": 3.28, "HISS": 3.55, "r²SCAN": 2.46}, "distance_between_the_minima_u½Å": {"HSE06": 3.25, "DD-r²SCAN": 3.24, "HISS": 3.23, "r²SCAN": 3.2}, "longest_move_of_an_atom_Å": {"HSE06": 0.32, "DD-r²SCAN": 0.32, "HISS": 0.33, "r²SCAN": 0.31}, "part_of_each_relaxation_energy_from_ions_beyond_the_cell_eV": 0.14, "states": [{"charge": -1, "net_spin_μB": 1, "structure_in_HSE06": "One N lies between the sites, with 1 N at 1.35 Å, 2 Ga at 2.04 Å and 1 Ca at 2.43 Å. One N lies between the sites, with 1 N at 1.35 Å and 2 Ga at 1.99 Å. One Ca lies 0.58 Å from a 4-fold site of Ga, with 4 N at 2.24 to 2.43 Å. A 4-fold site of N is empty, 1.00 Å from the N, 2.30 Å from the N and 1.47 Å from the Ca. A 4-fold site of Ga is empty, 1.68 Å from the N, 1.68 Å from the N and 2.61 Å from the Ca. A 4-fold site of N is empty, 2.31 Å from the N, 1.02 Å from the N and 4.33 Å from the Ca.", "relaxation_energy_eV": {"HSE06": 0.98, "DD-r²SCAN": 1.01, "HISS": 1.08, "r²SCAN": 0.9}, "phonon_energy_meV": {"HSE06": 26, "DD-r²SCAN": 26, "HISS": 27, "r²SCAN": 25}, "Huang_Rhys_factor": {"HSE06": 34.0, "DD-r²SCAN": 35.0, "HISS": 36.0, "r²SCAN": 32.0}}, {"charge": -2, "net_spin_μB": 2, "structure_in_HSE06": "One N lies between the sites, with 1 N at 1.34 Å and 2 Ga at 2.00 Å. One Ca lies 0.52 Å from a 4-fold site of Ga, with 4 N at 2.24 to 2.38 Å. A 4-fold site of Ga is empty, 1.59 Å from the N and 2.67 Å from the Ca. A 4-fold site of N is empty, 1.15 Å from the N and 4.39 Å from the Ca. The two empty sites are 1.95 Å apart. Those two atoms are 3.49 Å apart.", "relaxation_is_a_rough_one_from_an_extended_curve_in": "HSE06, DD-r²SCAN and r²SCAN", "relaxation_energy_eV": {"HSE06": 1.01, "DD-r²SCAN": 1.06, "HISS": 1.13, "r²SCAN": 0.95}, "phonon_energy_meV": {"HSE06": 28, "DD-r²SCAN": 28, "HISS": 29, "r²SCAN": 27}, "Huang_Rhys_factor": {"HSE06": 33.0, "DD-r²SCAN": 34.0, "HISS": 35.0, "r²SCAN": 32.0}}], "electron_capture": {"reaction": "Ca_Ga–v_Ga(-1) + e⁻ → Ca_Ga–v_Ga(-2)", "centre": "repulsive", "energy_released_eV": {"HSE06": 0.12, "DD-r²SCAN": 0.41, "HISS": 0.51, "r²SCAN": -0.09}, "barrier_on_the_curves_eV": {"HISS": 0.09}, "Marcus's_barrier_eV": {"HSE06": 0.19, "DD-r²SCAN": 0.09, "HISS": 0.08, "r²SCAN": 0.28}, "absorbed_light_that_frees_the_carrier_eV": {"HSE06": 1.1, "DD-r²SCAN": 1.42, "HISS": 1.59, "r²SCAN": 0.81}, "direct_multiphonon_cross_section_at_300_K_cm²": {"HSE06": 1.2e-18, "DD-r²SCAN": 7.3e-17, "HISS": 1.2e-16, "r²SCAN": 2.8e-20}, "its_range_among_the_hybrids_in_decades": 2.0, "in_HSE06": {"coupling_eV_per_u½Å": 0.11, "coupling_taken_at": "Ca_Ga–v_Ga(-2)", "Sommerfeld_factor_at_300_K": 0.034, "coefficient_at_300_K_cm³_per_s": 3.1e-11, "cross_section_cm²": {"150 K": 2.9e-21, "450 K": 1.3e-17}, "its_activation_energy_near_300_K_eV": 0.18}}, "hole_capture": {"reaction": "Ca_Ga–v_Ga(-2) + h⁺ → Ca_Ga–v_Ga(-1)", "centre": "attractive", "energy_released_eV": {"HSE06": 3.09, "DD-r²SCAN": 3.28, "HISS": 3.55, "r²SCAN": 2.46}, "barrier_rests_on_an_extended_curve_in": "HSE06, DD-r²SCAN, HISS and r²SCAN", "Marcus's_barrier_eV": {"HSE06": 1.1, "DD-r²SCAN": 1.21, "HISS": 1.36, "r²SCAN": 0.63}, "emitted_light_eV": {"HSE06": 2.11, "DD-r²SCAN": 2.27, "HISS": 2.47, "r²SCAN": 1.56}, "its_width_at_0_K_eV": {"HSE06": 0.43, "DD-r²SCAN": 0.43, "HISS": 0.45, "r²SCAN": 0.41}, "doubts_on_the_cross_section": "In HSE06 the capture releases over three times its relaxation energy, where one vibration gives far too little, and other routes usually take over. An attractive centre often captures much faster through its hydrogen-like states.", "direct_multiphonon_cross_section_at_300_K_cm²": {"HSE06": "under 1e-24", "DD-r²SCAN": "under 1e-24", "HISS": "under 1e-24", "r²SCAN": 1.6e-22}, "in_HSE06": {"coupling_eV_per_u½Å": 0.026, "coupling_taken_at": "Ca_Ga–v_Ga(-2)", "Sommerfeld_factor_at_300_K": 23.0}}, "agreement_between_methods": {"the_level_lies": {"in the gap's upper half": "HSE06, DD-r²SCAN and HISS", "outside the gap": "r²SCAN"}, "the_lower_barrier_on_the_curves_is": {"the electron's": "HSE06, DD-r²SCAN, HISS and r²SCAN"}, "the_electron's_capture_is": {"not inverted": "HSE06, DD-r²SCAN, HISS and r²SCAN"}, "the_hole's_capture_is": {"inverted": "HSE06, DD-r²SCAN, HISS and r²SCAN"}, "range_of_λ_among_the_hybrids_as_percent_of_its_mean": 10}, "atoms_in_HSE06": {"orbital_that_takes_the_carrier": "By Löwdin's projections at x = 0.5 and one k-point, which can make like atoms differ, it has 38% on Ga5 (mostly p), 7% on N8 (mostly p), 7% on N2 (mostly s) and 6% on Ga1 (mostly p), and 11% on the half of the atoms that is furthest from the defect.", "bonds_and_near_distances_that_change_most_Å_from_-1_to_-2": ["N2–Ga5 3.27 → 3.08", "N10–Ga5 1.865 → 1.956", "Ga5–N9 1.871 → 1.959", "Ga5–N8 1.882 → 1.961", "N8–Ga6 1.996 → 1.930", "N1–N3 3.285 → 3.349", "N1–Ca1 2.428 → 2.366", "N1–N4 3.301 → 3.358", "N4–N2 3.328 → 3.277", "Ga4–N1 2.038 → 1.995"], "shortest_distances_between_a_vacancy's_neighbours_Å": ["N–N 1.35 → 1.34 (3.18 in the perfect crystal)", "N–N 3.30 → 3.25 (3.18 in the perfect crystal)", "N–N 3.33 → 3.28 (3.18 in the perfect crystal)", "N–N 3.28 → 3.35 (3.18 in the perfect crystal)", "N–N 3.30 → 3.36 (3.18 in the perfect crystal)", "N–N 3.43 → 3.45 (3.18 in the perfect crystal)"], "columns": "atom | place at x = 0, in Å from the defect's middle | move to x = 1, in Å | moments at x = 0 and 1, in μB | Bader charges likewise", "nearest_atoms": ["Ca1 | -0.48 -2.23 0.45 | -0.03 -0.05 0.00 | 0.03 0.03 | 1.51 1.50", "N1 | -0.58 0.05 -0.37 | -0.09 -0.12 -0.01 | 0.35 0.33 | -0.91 -0.96", "N2 | 0.09 1.22 -0.37 | -0.05 -0.15 0.02 | 0.43 0.54 | -0.83 -0.78", "Ga2 | 0.80 1.75 -2.15 | 0.03 0.00 0.09 | 0.02 0.09 | 1.67 1.62", "Ga3 | -2.40 0.20 0.54 | -0.02 -0.02 0.00 | 0.02 0.02 | 1.62 1.63", "Ga4 | -0.69 -0.78 -2.23 | -0.01 -0.02 -0.01 | 0.02 0.02 | 1.63 1.64", "N3 | 0.82 -0.01 2.60 | 0.01 0.01 0.01 | 0.00 0.00 | -1.67 -1.67", "N4 | 2.54 -1.02 -0.18 | 0.01 0.00 0.00 | 0.00 0.00 | -1.67 -1.68", "N5 | 1.04 -3.75 -0.17 | 0.01 0.00 -0.01 | 0.00 0.00 | -1.74 -1.74", "Ga5 | 2.72 2.88 0.65 | -0.28 -0.09 -0.12 | 0.01 0.38 | 1.60 1.21", "N6 | -0.73 -2.72 2.65 | 0.00 0.00 0.01 | 0.00 0.00 | -1.74 -1.74", "N7 | -2.36 -3.62 -0.13 | -0.01 -0.01 -0.01 | 0.00 0.00 | -1.73 -1.73", "N8 | 2.44 4.58 -0.11 | 0.04 0.06 0.00 | 0.00 0.07 | -1.68 -1.69", "N9 | 2.44 2.77 2.49 | 0.01 0.01 0.00 | 0.00 0.06 | -1.67 -1.68", "N10 | 4.05 1.82 -0.12 | -0.02 0.03 0.01 | 0.00 0.04 | -1.67 -1.68", "Ga6 | 4.06 5.55 0.53 | 0.00 -0.01 0.00 | 0.00 0.01 | 1.67 1.68"]}, "curves_in_HSE06": {"columns": "x | Q in u½Å | the cell's energy in eV above its own minimum, of Ca_Ga–v_Ga(-1) | of Ca_Ga–v_Ga(-2). Brackets mark a point that the curve leaves out, as one charge's electrons are changing their state there or before it, and a dash one that wasn't obtained.", "points": ["-1.85 | -6.01 | 2.595 | –", "-1.34 | -4.36 | 1.392 | –", "-0.86 | -2.81 | 0.591 | –", "-0.41 | -1.33 | 0.136 | (1.276)", "0.00 | 0.00 | 0.000 | (0.836)", "0.25 | 0.81 | 0.052 | 0.503", "0.50 | 1.62 | 0.209 | 0.233", "0.75 | 2.44 | 0.471 | 0.060", "1.00 | 3.25 | 0.837 | 0.000", "1.38 | 4.49 | 1.582 | 0.146", "1.78 | 5.77 | (2.450) | 0.599", "2.19 | 7.12 | – | 1.391", "2.64 | 8.58 | – | (2.477)"]}, "host_crystal": {"primitive_cell_Å": ["3.1839 0.0000 0.0000", "-1.5920 2.7574 0.0000", "0.0000 0.0000 5.1846"], "supercell_matrix": [[3, -1, 1], [-2, -3, 2], [1, -2, -2]], "nearest_image_Å": 12.6, "means_over_directions_in_r²SCAN": {"optical_permittivity": 5.43, "static_permittivity": 9.95, "mean_longitudinal_optical_phonon_meV": 91}, "masses_of_one_band_and_valley_in_HSE06": {"electron": {"density_of_states": 0.2, "harmonic_mean": 0.2}, "hole": {"density_of_states": 1.4, "harmonic_mean": 0.51}}}, "notes_on_the_results": {"notes_with_values_in_HSE06_unless_they_name_another_method": ["This Ca_Ga–v_Ga(-2) lies 0.69 eV above the lowest that was found at that charge, and so is metastable. The level between the two charges' lowest states is at 2.40 eV from the valence band's edge.", "Ca_Ga–v_Ga(-2) is never the lowest charge (a negative U), by at least 0.17 eV: -1 and -3 are equal at 2.22 eV from the valence band's edge.", "In the search for starts this pair at -2 lay above its separated parts at every Fermi level, so there it isn't bound, and would last only while they can't move.", "In r²SCAN the level lies outside the gap, so one of the two charges would give up its carrier to a band."]}, "run_times": ["HSE06 relaxation and search for lower electronic states in our DFT code, 4 runs (155 atoms): 21 to 63 s each on one H100.", "HSE06 in our DFT code: both charges' relaxations, the points of both curves, and the searches for lower electronic states (155 atoms): 194 s on one H100.", "HSE06 relaxation of the perfect supercell, and band edges in the primitive cell, in our DFT code (156 atoms): 19 s on one H200.", "HSE06 electron–phonon couplings with the band edges in our DFT code (155 atoms): 151 s on one H100.", "DD-r²SCAN in our DFT code: both charges' relaxations, the points of both curves, and the searches for lower electronic states (155 atoms): 260 s on one H100.", "DD-r²SCAN relaxation of the perfect supercell, and band edges in the primitive cell, in our DFT code (156 atoms): 17 s on one H200.", "HISS in our DFT code: both charges' relaxations, the points of both curves, and the searches for lower electronic states (155 atoms): 236 s on one H100.", "HISS relaxation of the perfect supercell, and band edges in the primitive cell, in our DFT code (156 atoms): 28 s on one H200.", "r²SCAN in our DFT code: both charges' relaxations, the points of both curves, and the searches for lower electronic states (155 atoms): 927 s on 32 vCPUs (Intel Xeon).", "r²SCAN relaxation of the perfect supercell, and band edges in the primitive cell, in our DFT code (156 atoms): 12 s on one H200."]}